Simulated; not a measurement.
{"formula": "CsRbSnSe2S", "space_group": "C2/m", "property": "electric field gradients and quadrupole couplings", "method": {"name": "r²SCAN+rVV10", "program": "dft", "known_error": "In our tests on 74 crystals, 83 quadrupole couplings of various elements lay typically 10% from the measured ones, and within 25% four times in five, though small ones can be far off."}, "notes": ["The gradients are for atoms at rest. Vzz is the tensor's principal value of largest size. A coupling is the size of eQVzz/h, for the isotope's tabulated quadrupole moment Q (Stone, IAEA, INDC(NDS)-0833, 2021). A site's number counts its element's sites in the structure's order.", "Spin–orbit coupling is left out, which can move the gradients at and beside Sn. In our tests it moved some heavy elements' by next to nothing, and Bi's in Bi₂Se₃ by over half.", "The remaining notes are on the crystal's structure and ground state.", "The gap in r²SCAN+rVV10 is typically 20 to 30% too narrow, by our tests."], "caution": "Some of these results are doubtful; see the notes after them.", "structure": {"cell": {"a": 14.532, "b": 7.228, "c": 10.459, "beta": 127.46}, "sites": [["Cs", "4i", 0.2021, 0, 0.8255], ["Rb", "4i", 0.4176, 0, 0.645], ["Sn", "4i", 0.1237, 0, 0.1922], ["Se", "4i", 0.1157, 0, 0.4208], ["Se", "4i", 0.3144, 0, 0.2473], ["S", "4g", 0, 0.2517, 0]], "relaxed_in": "r²SCAN+rVV10", "starting_structure": "a calculated one from the Open Quantum Materials Database"}, "values": {"sites": {"Cs": {"Vzz_1e21_V_per_m2": 5.43, "asymmetry": 0.24, "isotope": "133Cs", "quadrupole_coupling_size_MHz": 0.45, "highest_NQR_line_MHz": 0.096}, "Rb": {"Vzz_1e21_V_per_m2": 1.63, "asymmetry": 0.23, "Vzz_axis": "at 37° to its shortest bond (to Se)", "isotope": "87Rb", "quadrupole_coupling_size_MHz": 5.25, "highest_NQR_line_MHz": 2.65}, "Sn": {"Vzz_1e21_V_per_m2": -12.9, "asymmetry": 0.9}, "Se1": {"Vzz_1e21_V_per_m2": 38.7, "asymmetry": 0.1}, "Se2": {"Vzz_1e21_V_per_m2": 37.6, "asymmetry": 0.08}, "S": {"Vzz_1e21_V_per_m2": -12.8, "asymmetry": 0.45, "isotope": "33S", "quadrupole_coupling_size_MHz": 21.5, "highest_NQR_line_MHz": 11.1}}}, "ground_state": {"method": "r²SCAN+rVV10", "program": "dft", "energy_above_hull_meV_per_atom": 0, "magnetic_order": "none"}, "notes_on_the_results": {"notes": ["Where the asymmetry is near 1, Vzz's sign and axis say little."]}, "run_times": {"this_property": ["r²SCAN+rVV10 single point with electric field gradients (12 atoms, 96 k-points): 16 s on 16 vCPUs (Intel Xeon)."]}}